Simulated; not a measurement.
{"formula": "Y2SiO5", "space_group": "Pnma", "property": "electronic permittivity and Born charges", "method": {"name": "HSE06 perturbation theory, with the ions held, on the structure from r²SCAN", "program": "dft", "known_error": "In our tests of HSE06 on 19 crystals without moments, the electronic permittivity was typically 2% from the measured one, and at worst 35% too low."}, "notes": ["The indices and the reflectance, at normal incidence, hold well below the gap and above the vibrations, and the polarisability is by Clausius and Mossotti's relation. A single permittivity is a mean over directions, and the single index and the reflectance follow from the mean electronic permittivity. The principal indices are listed lowest first, and the birefringence is their spread.", "Tensors have x along a and y in the plane of a and b, and a Born tensor is that of the atom at its site's listed position, with a row for each direction of the field. An element's sites are numbered in the structure's order.", "The structure's stability wasn't tested in HSE06.", "The remaining notes are on the crystal's structure and ground state.", "The gap in r²SCAN is typically 20 to 30% too narrow, by our tests."], "caution": "The crystal's structure or ground state is in some doubt; see the notes after the results.", "values": {"electronic_permittivity": 3.39, "refractive_index": 1.84, "principal_refractive_indices": [1.829, 1.835, 1.859], "birefringence": 0.03, "reflectance_below_the_gap": 0.088, "electronic_polarisability_Å3_per_formula_unit": 10.5, "electronic_permittivity_tensor": [[3.37, 0, 0], [0, 3.46, 0], [0, 0, 3.35]], "born_charges_e": [{"site": "Y1", "mean": 3.79, "tensor": [[3.91, 0, -0.21], [0, 3.81, 0], [-0.31, 0, 3.64]]}, {"site": "Y2", "mean": 3.63, "tensor": [[3.65, 0, 0.16], [0, 3.77, 0], [0.1, 0, 3.47]]}, {"site": "Si", "mean": 3.62, "tensor": [[3.14, 0, 0.2], [0, 4.21, 0], [0.34, 0, 3.52]]}, {"site": "O1", "mean": -2.14, "tensor": [[-2.74, 0, -0.42], [0, -2.18, 0], [-0.46, 0, -1.49]]}, {"site": "O2", "mean": -2.2, "tensor": [[-1.84, 0, 0.02], [0, -2.17, 0], [0.01, 0, -2.57]]}, {"site": "O3", "mean": -2.2, "tensor": [[-2.05, 0, -0.04], [0, -2.23, 0], [-0.03, 0, -2.3]]}, {"site": "O4", "mean": -2.15, "tensor": [[-1.7, 0, 0.13], [0, -2.93, 0], [0.21, 0, -1.81]]}, {"site": "O5", "mean": -2.36, "tensor": [[-2.36, 0, -0.19], [0, -2.28, 0], [-0.22, 0, -2.45]]}]}, "measured": ["Measured on Y2SiO5 (C2/c): electronic permittivity 3.11 (least principal value, infrared generalized ellipsometry).", "Measured on Y2SiO5 (monoclinic C, C2/c): refractive index 1.8 (single crystal).", "Measured on Y2SiO5 (phase not stated): refractive index 1.8 (single crystal, at 420 nm)."], "structure": {"cell": {"a": 10.12, "b": 3.651, "c": 10.704}, "sites": [["Y", "4c", 0.0999, 0.25, 0.214], ["Y", "4c", 0.1395, 0.25, 0.5527], ["Si", "4c", 0.1827, 0.25, 0.8719], ["O", "4c", 0.0249, 0.25, 0.8436], ["O", "4c", 0.2228, 0.25, 0.0247], ["O", "4c", 0.2662, 0.25, 0.7342], ["O", "4c", 0.2772, 0.25, 0.3744], ["O", "4c", 0.4902, 0.25, 0.1055]], "relaxed_in": "r²SCAN", "starting_structure": "a calculated one from the Alexandria database"}, "ground_state": {"method": "r²SCAN", "program": "dft", "energy_above_hull_meV_per_atom": 80, "magnetic_order": "none"}, "notes_on_the_results": {"notes": ["The remaining notes are on the crystal's structure and ground state.", "The crystal lies 80 meV per atom above another structure of this formula, a measured one (COD 1542007) in space group C2/c."]}, "run_times": {"this_property": ["HSE06 single point (32 atoms, 6 k-points): 15 s on 16 vCPUs (AMD EPYC).", "HSE06 DFPT permittivity and Born charges with their ground state (32 atoms, 6 k-points, further k-points of its own for the field's response): 62 s on 16 vCPUs (AMD EPYC).", "Together these used 21 vCPU-minutes."]}}